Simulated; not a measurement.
{"formula": "DyOsB4", "space_group": "Pbam", "property": "optical response and colour of a metal", "method": {"name": "r²SCAN", "program": "our DFT code", "known_error": "In our tests on 21 metals, its reflectance near 633 nm missed the measured one by 4 percentage points in the median, but by 19 to 28 in copper, TiN and AuAl₂, and in an earlier test by 38 in VN."}, "notes": ["The spectrum is that of independent particles, without local fields or spin–orbit coupling. The free electrons' damping isn't calculated, but taken as 0.1 eV. The transitions between bands are smeared by 0.1 eV, and their lifetimes, which would smooth peaks and dips, are left out.", "A reflectance is a flat surface's at normal incidence, and the colour is that of its mirror reflection in daylight. They and ε are means over polarisations. The film is free-standing and has that mean ε, and the sunlight is AM1.5G. The sphere is far smaller than the wavelength, and a value for a range is a mean over photon energy. The dip is the lowest clear local minimum from 390 to 750 nm, and its place is only rough.", "The 4f electrons of Dy are held in the core, so every transition from or to them is missing.", "The lowest plasmon is taken as the first energy at which ε₁ rises through zero with an ε₂ under 2, or under 5 if that zero is sharp. The strongest peak of energy loss can lie far higher. Over 8 eV ε₁ often grazes zero, so the plasmon can be many eV wide, and another zero could have counted. Its energy hasn't been tested against measurement.", "The remaining notes are on the crystal's structure and ground state.", "Dy is calculated as trivalent, with its 4f electrons held in the core, so their moment and levels are left out. Its PAW file is pslibrary's, regenerated with an added f projector that was set by agreement with VASP.", "The ground state's values with spin–orbit coupling are our DFT code's without it, plus the changes that VASP finds in r²SCAN, since our DFT code can't add it with our PAW files that hold 4f electrons in the core."], "values": {"unscreened_plasma_energy_of_free_electrons_eV": 3.0, "least_unscreened_plasma_energy_over_polarisations_eV": 2.68, "polarisation_of_plasmon_and_onset": "along a", "lowest_plasmon_eV": 21.59, "interband_onset_eV": null, "reflectance_percent": {"450 nm": 42, "550 nm": 39, "633 nm": 39, "650 nm": 38}, "permittivity_at_633_nm": {"ε1": 9.5, "ε2": 12}, "dip_in_reflectance": {"wavelength_nm": 700, "reflectance_percent": 37}, "interband_ε2": {"0.5 eV": 34, "0.75 eV": 23, "1 eV": 18, "1.25 eV": 17, "1.5 eV": 14, "2 eV": 11, "3 eV": 13, "5 eV": 12}, "colour_CIELAB": {"L*": 69, "a*": 0, "b*": -2, "C*": 2}, "sunlight_absorbed_by_an_opaque_piece_percent": 55, "daylight_through_a_10_nm_film_percent": 34, "width_of_hyperbolic_range_eV": 0.0, "absorption_of_a_small_sphere_in_water_um2_per_um3": {"400 to 700 nm": 10, "700 to 1350 nm": 6.8}, "mean_interband_ε2_from_800_to_2500_nm": 20}, "structure": {"cell": {"a": 5.951, "b": 11.514, "c": 3.563}, "sites": [["Dy", "4g", 0.128, 0.1501, 0], ["Os", "4g", 0.1408, 0.4066, 0], ["B", "4h", 0.0251, 0.6911, 0.5], ["B", "4h", 0.1123, 0.5466, 0.5], ["B", "4h", 0.1368, 0.97, 0.5], ["B", "4h", 0.2114, 0.8144, 0.5]], "relaxed_in": "r²SCAN", "starting_structure": "a calculated one from the Materials Project"}, "ground_state": {"method": "r²SCAN", "program": "our DFT code", "energy_above_hull_meV_per_atom": 0, "magnetic_order_without_4f_moments": "none"}, "notes_on_the_results": {"notes": ["The free electrons' plasma energy is 3.00 eV (3.1 along a, 3.1 along b and 2.7 along c). The plasmon is given for light polarised along a, where the crystal conducts best. That polarisation's ε₁ first rises through zero at 0.74 eV, but with an ε₂ of 22 that is too damped to count as a plasmon. The lowest zero that is sharp, or has little loss, is the plasmon at 21.59 eV.", "Up to 8 eV, the mean ε₂ of the transitions between bands has a local peak of 13 at 2.8 eV. For light polarised along a, the ε₂ of the transitions between bands is already over 1 at 0.3 eV, the lowest energy that is looked at, so no onset is given. A clear window, in which it stays under 1 just above the plasmon, is looked for only where the plasmon lies under 5 eV.", "At 633 nm, depending on the polarisation, it reflects 36% along a, 36% along b and 44% along c, a contrast of 8 points.", "Between 0.5 and 5 eV, a small sphere of it in water absorbs with its most prominent peak at 1.63 eV, where its cross-section for each volume is 10 μm² per μm³ and ε is 2.4 + 11i for the polarisation that absorbs most. By 5 eV that cross-section has risen further, to 36. The sphere's plasmon needs ε₁ near −3.5 and a small ε₂.", "From 5.85 eV to 8 eV, the highest that is looked at, ε₁ is negative for one polarisation and positive for another, and that is the widest of several such stretches. But to count as hyperbolic it has to be larger in size than ε₂ in both, and no such range is 0.05 eV wide. Within that stretch it comes nearest at 7.96 eV, where ε is 1.8 + 7.7i along a, 2.0 + 7.4i along b and −1.8 + 7.9i along c."]}, "run_times": {"this_property": ["Our DFT code, r²SCAN single point with independent-particle optics (24 atoms, 252 k-points, 122 empty bands): 12 min on 16 vCPUs (AMD EPYC)."]}}